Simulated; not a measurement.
{"formula": "Sn4O(PO4)2", "space_group": "P2_1/c", "property": "infrared spectrum", "method": {"name": "r²SCAN, from the harmonic vibrations at Γ and the Born charges", "program": "dft", "known_error": "In our tests of r²SCAN on 200 measured infrared and Raman lines of 41 crystals, half of the frequencies were within 1.6% and nine in ten within 7%, soft ones worst, but no intensity was compared with a measurement."}, "notes": ["By symmetry, the optical modes are 45Ag + 45Bg, seen in Raman spectra alone; and 44Au + 43Bu, seen in infrared spectra alone.", "Only a few kinds of bond are examined in naming a mode's motion, so it may also stretch others.", "The lines are at their harmonic, transverse frequencies. Stability away from Γ wasn't calculated. Intensities are areas, averaged over directions and for a mole of the formula as it's written. A relative one has the largest as 100, and is null where symmetry forbids the line. Brackets give the direction of the field that is absorbed. Only the main shares of the kinetic energy are given.", "The values leave out spin–orbit coupling.", "The remaining notes are on the crystal's structure and ground state.", "The gap in r²SCAN is typically 20 to 30% too narrow, by our tests."], "caution": "Some of these results are doubtful; see the notes after them.", "structure": {"cell": {"a": 7.432, "b": 9.544, "c": 14.729, "beta": 110.93}, "sites": [["Sn", "4e", 0.1021, 0.178, 0.3992], ["Sn", "4e", 0.166, 0.1228, 0.6712], ["Sn", "4e", 0.3455, 0.0222, 0.1187], ["Sn", "4e", 0.3566, 0.6647, 0.9048], ["P", "4e", 0.0718, 0.5735, 0.3375], ["P", "4e", 0.4044, 0.6611, 0.146], ["O", "4e", 0.02, 0.188, 0.2429], ["O", "4e", 0.0832, 0.5159, 0.6447], ["O", "4e", 0.1151, 0.5402, 0.8846], ["O", "4e", 0.1876, 0.6578, 0.4289], ["O", "4e", 0.1934, 0.6101, 0.1239], ["O", "4e", 0.206, 0.0225, 0.8063], ["O", "4e", 0.4214, 0.6831, 0.6697], ["O", "4e", 0.4639, 0.0749, 0.269], ["O", "4e", 0.4638, 0.6265, 0.0582]], "relaxed_in": "r²SCAN", "starting_structure": "a calculated one from the Materials Project"}, "values": {"infrared_active_lines": 87, "strongest_line_cm-1": 943, "its_intensity_km_per_mol": 1262, "total_intensity_km_per_mol": 13780, "highest_polar_longitudinal_frequency_cm-1": 1132, "lines": [{"frequency_cm-1": 26, "symmetry": "Bg", "relative_intensity": null, "raman_active": true, "kinetic_energy": "Sn 72%, O 20%"}, {"frequency_cm-1": 27, "symmetry": "Ag", "relative_intensity": null, "raman_active": true, "kinetic_energy": "Sn 74%, O 20%"}, {"frequency_cm-1": 40, "symmetry": "Au (∥ b)", "relative_intensity": 0, "raman_active": false, "kinetic_energy": "Sn 60%, O 34%"}, {"frequency_cm-1": 45, "symmetry": "Bg", "relative_intensity": null, "raman_active": true, "kinetic_energy": "Sn 62%, O 30%"}, {"frequency_cm-1": 48, "symmetry": "Au (∥ b)", "relative_intensity": 0, "raman_active": false, "kinetic_energy": "Sn 81%"}, {"frequency_cm-1": 53, "symmetry": "Ag", "relative_intensity": null, "raman_active": true, "kinetic_energy": "Sn 79%, O 17%"}, {"frequency_cm-1": 53, "symmetry": "Ag", "relative_intensity": null, "raman_active": true, "kinetic_energy": "Sn 64%, O 29%"}, {"frequency_cm-1": 53, "symmetry": "Bg", "relative_intensity": null, "raman_active": true, "kinetic_energy": "Sn 74%, O 21%"}, {"frequency_cm-1": 55, "symmetry": "Ag", "relative_intensity": null, "raman_active": true, "kinetic_energy": "Sn 79%, O 17%"}, {"frequency_cm-1": 55, "symmetry": "Au (∥ b)", "relative_intensity": 0, "raman_active": false, "kinetic_energy": "Sn 61%, O 31%"}, {"frequency_cm-1": 56, "symmetry": "Bu (⊥ b)", "relative_intensity": 0, "raman_active": false, "kinetic_energy": "Sn 84%"}, {"frequency_cm-1": 59, "symmetry": "Bu (⊥ b)", "relative_intensity": 1, "raman_active": false, "kinetic_energy": "Sn 74%, O 21%"}, {"frequency_cm-1": 60, "symmetry": "Bg", "relative_intensity": null, "raman_active": true, "kinetic_energy": "Sn 82%"}, {"frequency_cm-1": 67, "symmetry": "Bg", "relative_intensity": null, "raman_active": true, "kinetic_energy": "Sn 86%"}, {"frequency_cm-1": 67, "symmetry": "Ag", "relative_intensity": null, "raman_active": true, "kinetic_energy": "Sn 70%, O 22%"}, {"frequency_cm-1": 68, "symmetry": "Au (∥ b)", "relative_intensity": 1, "raman_active": false, "kinetic_energy": "Sn 84%"}, {"frequency_cm-1": 72, "symmetry": "Bu (⊥ b)", "relative_intensity": 0, "raman_active": false, "kinetic_energy": "Sn 71%, O 26%"}, {"frequency_cm-1": 76, "symmetry": "Ag", "relative_intensity": null, "raman_active": true, "kinetic_energy": "Sn 81%"}, {"frequency_cm-1": 78, "symmetry": "Au (∥ b)", "relative_intensity": 0, "raman_active": false, "kinetic_energy": "Sn 76%, O 19%"}, {"frequency_cm-1": 80, "symmetry": "Bu (⊥ b)", "relative_intensity": 0, "raman_active": false, "kinetic_energy": "Sn 78%, O 18%"}, {"frequency_cm-1": 81, "symmetry": "Au (∥ b)", "relative_intensity": 1, "raman_active": false, "kinetic_energy": "Sn 82%"}, {"frequency_cm-1": 82, "symmetry": "Bg", "relative_intensity": null, "raman_active": true, "kinetic_energy": "Sn 82%"}, {"frequency_cm-1": 83, "symmetry": "Ag", "relative_intensity": null, "raman_active": true, "kinetic_energy": "Sn 74%, O 20%"}, {"frequency_cm-1": 86, "symmetry": "Ag", "relative_intensity": null, "raman_active": true, "kinetic_energy": "Sn 67%, O 26%"}, {"frequency_cm-1": 89, "symmetry": "Bg", "relative_intensity": null, "raman_active": true, "kinetic_energy": "Sn 76%, O 22%"}, {"frequency_cm-1": 90, "symmetry": "Bu (⊥ b)", "relative_intensity": 0, "raman_active": false, "kinetic_energy": "Sn 67%, O 32%"}, {"frequency_cm-1": 90, "symmetry": "Bu (⊥ b)", "relative_intensity": 0, "raman_active": false, "kinetic_energy": "Sn 78%, O 19%"}, {"frequency_cm-1": 91, "symmetry": "Bg", "relative_intensity": null, "raman_active": true, "kinetic_energy": "Sn 65%, O 32%"}, {"frequency_cm-1": 94, "symmetry": "Au (∥ b)", "relative_intensity": 0, "raman_active": false, "kinetic_energy": "Sn 62%, O 35%"}, {"frequency_cm-1": 100, "symmetry": "Ag", "relative_intensity": null, "raman_active": true, "kinetic_energy": "Sn 76%, O 23%"}, {"frequency_cm-1": 101, "symmetry": "Au (∥ b)", "relative_intensity": 0, "raman_active": false, "kinetic_energy": "Sn 60%, O 37%"}, {"frequency_cm-1": 107, "symmetry": "Bg", "relative_intensity": null, "raman_active": true, "kinetic_energy": "Sn 76%, O 19%"}, {"frequency_cm-1": 107, "symmetry": "Bu (⊥ b)", "relative_intensity": 0, "raman_active": false, "kinetic_energy": "Sn 65%, O 30%"}, {"frequency_cm-1": 109, "symmetry": "Ag", "relative_intensity": null, "raman_active": true, "kinetic_energy": "O 62%, Sn 33%"}, {"frequency_cm-1": 109, "symmetry": "Au (∥ b)", "relative_intensity": 0, "raman_active": false, "kinetic_energy": "Sn 61%, O 37%"}, {"frequency_cm-1": 110, "symmetry": "Bu (⊥ b)", "relative_intensity": 1, "raman_active": false, "kinetic_energy": "Sn 63%, O 30%"}, {"frequency_cm-1": 113, "symmetry": "Bg", "relative_intensity": null, "raman_active": true, "kinetic_energy": "O 53%, Sn 44%"}, {"frequency_cm-1": 122, "symmetry": "Au (∥ b)", "relative_intensity": 1, "raman_active": false, "kinetic_energy": "Sn 51%, O 43%"}, {"frequency_cm-1": 124, "symmetry": "Ag", "relative_intensity": null, "raman_active": true, "kinetic_energy": "Sn 70%, O 26%"}, {"frequency_cm-1": 124, "symmetry": "Au (∥ b)", "relative_intensity": 3, "raman_active": false, "kinetic_energy": "Sn 53%, O 38%"}, {"frequency_cm-1": 125, "symmetry": "Bg", "relative_intensity": null, "raman_active": true, "kinetic_energy": "Sn 59%, O 34%"}, {"frequency_cm-1": 127, "symmetry": "Bu (⊥ b)", "relative_intensity": 2, "raman_active": false, "kinetic_energy": "Sn 60%, O 36%"}, {"frequency_cm-1": 127, "symmetry": "Ag", "relative_intensity": null, "raman_active": true, "kinetic_energy": "O 52%, Sn 39%"}, {"frequency_cm-1": 128, "symmetry": "Bu (⊥ b)", "relative_intensity": 0, "raman_active": false, "kinetic_energy": "Sn 50%, O 48%"}, {"frequency_cm-1": 130, "symmetry": "Bg", "relative_intensity": null, "raman_active": true, "kinetic_energy": "O 69%, Sn 26%"}, {"frequency_cm-1": 135, "symmetry": "Ag", "relative_intensity": null, "raman_active": true, "kinetic_energy": "Sn 69%, O 26%"}, {"frequency_cm-1": 141, "symmetry": "Bg", "relative_intensity": null, "raman_active": true, "kinetic_energy": "Sn 82%, O 15%"}, {"frequency_cm-1": 142, "symmetry": "Au (∥ b)", "relative_intensity": 4, "raman_active": false, "kinetic_energy": "Sn 67%, O 28%"}, {"frequency_cm-1": 145, "symmetry": "Bu (⊥ b)", "relative_intensity": 0, "raman_active": false, "kinetic_energy": "Sn 54%, O 42%"}, {"frequency_cm-1": 150, "symmetry": "Bu (⊥ b)", "relative_intensity": 2, "raman_active": false, "kinetic_energy": "O 72%"}, {"frequency_cm-1": 155, "symmetry": "Ag", "relative_intensity": null, "raman_active": true, "kinetic_energy": "O 56%, Sn 35%"}, {"frequency_cm-1": 155, "symmetry": "Au (∥ b)", "relative_intensity": 16, "raman_active": false, "kinetic_energy": "O 56%, Sn 37%"}, {"frequency_cm-1": 157, "symmetry": "Bg", "relative_intensity": null, "raman_active": true, "kinetic_energy": "O 68%, Sn 21%"}, {"frequency_cm-1": 166, "symmetry": "Bu (⊥ b)", "relative_intensity": 18, "raman_active": false, "kinetic_energy": "O 67%, Sn 23%"}, {"frequency_cm-1": 166, "symmetry": "Bg", "relative_intensity": null, "raman_active": true, "kinetic_energy": "O 80%"}, {"frequency_cm-1": 169, "symmetry": "Ag", "relative_intensity": null, "raman_active": true, "kinetic_energy": "O 81%", "motion": "turns PO₄ groups"}, {"frequency_cm-1": 171, "symmetry": "Au (∥ b)", "relative_intensity": 4, "raman_active": false, "kinetic_energy": "O 73%, Sn 19%"}, {"frequency_cm-1": 172, "symmetry": "Bu (⊥ b)", "relative_intensity": 8, "raman_active": false, "kinetic_energy": "O 67%, Sn 20%"}, {"frequency_cm-1": 172, "symmetry": "Au (∥ b)", "relative_intensity": 0, "raman_active": false, "kinetic_energy": "O 65%, Sn 20%", "motion": "shifts PO₄ groups"}, {"frequency_cm-1": 173, "symmetry": "Ag", "relative_intensity": null, "raman_active": true, "kinetic_energy": "O 71%, Sn 18%"}, {"frequency_cm-1": 173, "symmetry": "Bg", "relative_intensity": null, "raman_active": true, "kinetic_energy": "O 62%, Sn 23%", "motion": "shifts PO₄ groups"}, {"frequency_cm-1": 179, "symmetry": "Au (∥ b)", "relative_intensity": 0, "raman_active": false, "kinetic_energy": "O 73%, Sn 22%", "motion": "turns PO₄ groups"}, {"frequency_cm-1": 181, "symmetry": "Ag", "relative_intensity": null, "raman_active": true, "kinetic_energy": "O 65%, Sn 26%"}, {"frequency_cm-1": 185, "symmetry": "Bg", "relative_intensity": null, "raman_active": true, "kinetic_energy": "O 71%, Sn 26%", "motion": "turns PO₄ groups"}, {"frequency_cm-1": 189, "symmetry": "Bu (⊥ b)", "relative_intensity": 7, "raman_active": false, "kinetic_energy": "O 64%, Sn 29%"}, {"frequency_cm-1": 196, "symmetry": "Au (∥ b)", "relative_intensity": 9, "raman_active": false, "kinetic_energy": "O 62%, Sn 26%"}, {"frequency_cm-1": 199, "symmetry": "Ag", "relative_intensity": null, "raman_active": true, "kinetic_energy": "O 63%, Sn 23%"}, {"frequency_cm-1": 203, "symmetry": "Au (∥ b)", "relative_intensity": 2, "raman_active": false, "kinetic_energy": "Sn 72%, O 22%"}, {"frequency_cm-1": 204, "symmetry": "Bg", "relative_intensity": null, "raman_active": true, "kinetic_energy": "Sn 56%, O 36%"}, {"frequency_cm-1": 206, "symmetry": "Bu (⊥ b)", "relative_intensity": 1, "raman_active": false, "kinetic_energy": "Sn 49%, O 44%"}, {"frequency_cm-1": 206, "symmetry": "Ag", "relative_intensity": null, "raman_active": true, "kinetic_energy": "Sn 79%, O 19%"}, {"frequency_cm-1": 210, "symmetry": "Bu (⊥ b)", "relative_intensity": 2, "raman_active": false, "kinetic_energy": "Sn 58%, O 39%"}, {"frequency_cm-1": 215, "symmetry": "Bg", "relative_intensity": null, "raman_active": true, "kinetic_energy": "Sn 54%, O 43%"}, {"frequency_cm-1": 223, "symmetry": "Au (∥ b)", "relative_intensity": 0, "raman_active": false, "kinetic_energy": "O 74%, Sn 16%"}, {"frequency_cm-1": 224, "symmetry": "Ag", "relative_intensity": null, "raman_active": true, "kinetic_energy": "O 73%, Sn 18%"}, {"frequency_cm-1": 225, "symmetry": "Bg", "relative_intensity": null, "raman_active": true, "kinetic_energy": "O 62%, Sn 20%, P 17%"}, {"frequency_cm-1": 225, "symmetry": "Bu (⊥ b)", "relative_intensity": 16, "raman_active": false, "kinetic_energy": "O 65%, Sn 19%, P 16%"}, {"frequency_cm-1": 230, "symmetry": "Bu (⊥ b)", "relative_intensity": 11, "raman_active": false, "kinetic_energy": "O 77%"}, {"frequency_cm-1": 235, "symmetry": "Bg", "relative_intensity": null, "raman_active": true, "kinetic_energy": "O 72%, Sn 17%"}, {"frequency_cm-1": 238, "symmetry": "Bu (⊥ b)", "relative_intensity": 0, "raman_active": false, "kinetic_energy": "O 79%"}, {"frequency_cm-1": 238, "symmetry": "Ag", "relative_intensity": null, "raman_active": true, "kinetic_energy": "O 81%"}, {"frequency_cm-1": 239, "symmetry": "Au (∥ b)", "relative_intensity": 0, "raman_active": false, "kinetic_energy": "O 81%, Sn 17%"}, {"frequency_cm-1": 239, "symmetry": "Bg", "relative_intensity": null, "raman_active": true, "kinetic_energy": "O 83%"}, {"frequency_cm-1": 253, "symmetry": "Au (∥ b)", "relative_intensity": 9, "raman_active": false, "kinetic_energy": "O 73%, Sn 19%"}, {"frequency_cm-1": 255, "symmetry": "Bu (⊥ b)", "relative_intensity": 3, "raman_active": false, "kinetic_energy": "O 90%", "motion": "turns PO₄ groups"}, {"frequency_cm-1": 257, "symmetry": "Ag", "relative_intensity": null, "raman_active": true, "kinetic_energy": "O 69%, Sn 24%"}, {"frequency_cm-1": 258, "symmetry": "Bg", "relative_intensity": null, "raman_active": true, "kinetic_energy": "O 91%", "motion": "turns PO₄ groups"}, {"frequency_cm-1": 258, "symmetry": "Ag", "relative_intensity": null, "raman_active": true, "kinetic_energy": "O 70%, Sn 20%"}, {"frequency_cm-1": 259, "symmetry": "Au (∥ b)", "relative_intensity": 3, "raman_active": false, "kinetic_energy": "O 59%, Sn 28%"}, {"frequency_cm-1": 268, "symmetry": "Ag", "relative_intensity": null, "raman_active": true, "kinetic_energy": "O 74%, Sn 18%"}, {"frequency_cm-1": 270, "symmetry": "Bu (⊥ b)", "relative_intensity": 34, "raman_active": false, "kinetic_energy": "O 59%, Sn 29%"}, {"frequency_cm-1": 272, "symmetry": "Au (∥ b)", "relative_intensity": 9, "raman_active": false, "kinetic_energy": "O 79%", "motion": "turns PO₄ groups"}, {"frequency_cm-1": 278, "symmetry": "Bg", "relative_intensity": null, "raman_active": true, "kinetic_energy": "O 62%, Sn 26%"}, {"frequency_cm-1": 287, "symmetry": "Au (∥ b)", "relative_intensity": 1, "raman_active": false, "kinetic_energy": "O 70%, Sn 17%", "motion": "stretches Sn–O"}, {"frequency_cm-1": 287, "symmetry": "Ag", "relative_intensity": null, "raman_active": true, "kinetic_energy": "O 73%, Sn 16%", "motion": "stretches Sn–O"}, {"frequency_cm-1": 289, "symmetry": "Bu (⊥ b)", "relative_intensity": 21, "raman_active": false, "kinetic_energy": "O 66%, Sn 20%", "motion": "stretches Sn–O"}, {"frequency_cm-1": 309, "symmetry": "Bg", "relative_intensity": null, "raman_active": true, "kinetic_energy": "O 60%, Sn 20%, P 20%"}, {"frequency_cm-1": 373, "symmetry": "Au (∥ b)", "relative_intensity": 3, "raman_active": false, "kinetic_energy": "O 98%", "motion": "bends PO₄ groups"}, {"frequency_cm-1": 374, "symmetry": "Ag", "relative_intensity": null, "raman_active": true, "kinetic_energy": "O 98%", "motion": "bends PO₄ groups"}, {"frequency_cm-1": 378, "symmetry": "Bu (⊥ b)", "relative_intensity": 1, "raman_active": false, "kinetic_energy": "O 97%", "motion": "bends PO₄ groups"}, {"frequency_cm-1": 378, "symmetry": "Bg", "relative_intensity": null, "raman_active": true, "kinetic_energy": "O 96%", "motion": "bends PO₄ groups"}, {"frequency_cm-1": 398, "symmetry": "Au (∥ b)", "relative_intensity": 0, "raman_active": false, "kinetic_energy": "O 96%", "motion": "bends PO₄ groups"}, {"frequency_cm-1": 398, "symmetry": "Ag", "relative_intensity": null, "raman_active": true, "kinetic_energy": "O 96%", "motion": "bends PO₄ groups"}, {"frequency_cm-1": 401, "symmetry": "Bu (⊥ b)", "relative_intensity": 3, "raman_active": false, "kinetic_energy": "O 97%", "motion": "bends PO₄ groups"}, {"frequency_cm-1": 403, "symmetry": "Bg", "relative_intensity": null, "raman_active": true, "kinetic_energy": "O 94%", "motion": "bends PO₄ groups"}, {"frequency_cm-1": 415, "symmetry": "Ag", "relative_intensity": null, "raman_active": true, "kinetic_energy": "O 98%", "motion": "bends PO₄ groups"}, {"frequency_cm-1": 415, "symmetry": "Bu (⊥ b)", "relative_intensity": 0, "raman_active": false, "kinetic_energy": "O 98%", "motion": "bends PO₄ groups"}, {"frequency_cm-1": 415, "symmetry": "Au (∥ b)", "relative_intensity": 0, "raman_active": false, "kinetic_energy": "O 98%", "motion": "bends PO₄ groups"}, {"frequency_cm-1": 416, "symmetry": "Bg", "relative_intensity": null, "raman_active": true, "kinetic_energy": "O 98%", "motion": "bends PO₄ groups"}, {"frequency_cm-1": 447, "symmetry": "Au (∥ b)", "relative_intensity": 11, "raman_active": false, "kinetic_energy": "O 97%", "motion": "bends PO₄ groups"}, {"frequency_cm-1": 448, "symmetry": "Ag", "relative_intensity": null, "raman_active": true, "kinetic_energy": "O 97%", "motion": "bends PO₄ groups"}, {"frequency_cm-1": 451, "symmetry": "Bu (⊥ b)", "relative_intensity": 3, "raman_active": false, "kinetic_energy": "O 95%", "motion": "bends PO₄ groups"}, {"frequency_cm-1": 458, "symmetry": "Bg", "relative_intensity": null, "raman_active": true, "kinetic_energy": "O 94%", "motion": "bends PO₄ groups"}, {"frequency_cm-1": 478, "symmetry": "Ag", "relative_intensity": null, "raman_active": true, "kinetic_energy": "O 92%", "motion": "stretches Sn–O"}, {"frequency_cm-1": 483, "symmetry": "Bg", "relative_intensity": null, "raman_active": true, "kinetic_energy": "O 92%", "motion": "stretches Sn–O"}, {"frequency_cm-1": 483, "symmetry": "Au (∥ b)", "relative_intensity": 21, "raman_active": false, "kinetic_energy": "O 91%", "motion": "stretches Sn–O"}, {"frequency_cm-1": 485, "symmetry": "Bu (⊥ b)", "relative_intensity": 27, "raman_active": false, "kinetic_energy": "O 90%", "motion": "stretches Sn–O"}, {"frequency_cm-1": 528, "symmetry": "Bu (⊥ b)", "relative_intensity": 5, "raman_active": false, "kinetic_energy": "O 68%, P 30%", "motion": "bends PO₄ groups"}, {"frequency_cm-1": 530, "symmetry": "Bg", "relative_intensity": null, "raman_active": true, "kinetic_energy": "O 69%, P 30%", "motion": "bends PO₄ groups"}, {"frequency_cm-1": 531, "symmetry": "Au (∥ b)", "relative_intensity": 0, "raman_active": false, "kinetic_energy": "O 70%, P 29%", "motion": "bends PO₄ groups"}, {"frequency_cm-1": 533, "symmetry": "Ag", "relative_intensity": null, "raman_active": true, "kinetic_energy": "O 67%, P 31%", "motion": "bends PO₄ groups"}, {"frequency_cm-1": 535, "symmetry": "Ag", "relative_intensity": null, "raman_active": true, "kinetic_energy": "O 81%, P 16%", "motion": "bends PO₄ groups"}, {"frequency_cm-1": 536, "symmetry": "Au (∥ b)", "relative_intensity": 25, "raman_active": false, "kinetic_energy": "O 78%, P 20%", "motion": "bends PO₄ groups"}, {"frequency_cm-1": 536, "symmetry": "Bg", "relative_intensity": null, "raman_active": true, "kinetic_energy": "O 83%", "motion": "bends PO₄ groups"}, {"frequency_cm-1": 539, "symmetry": "Bu (⊥ b)", "relative_intensity": 6, "raman_active": false, "kinetic_energy": "O 83%, P 15%", "motion": "bends PO₄ groups"}, {"frequency_cm-1": 547, "symmetry": "Bu (⊥ b)", "relative_intensity": 8, "raman_active": false, "kinetic_energy": "O 74%, P 25%", "motion": "bends PO₄ groups"}, {"frequency_cm-1": 551, "symmetry": "Bg", "relative_intensity": null, "raman_active": true, "kinetic_energy": "O 78%, P 21%", "motion": "bends PO₄ groups"}, {"frequency_cm-1": 551, "symmetry": "Ag", "relative_intensity": null, "raman_active": true, "kinetic_energy": "O 79%, P 20%", "motion": "bends PO₄ groups"}, {"frequency_cm-1": 552, "symmetry": "Au (∥ b)", "relative_intensity": 2, "raman_active": false, "kinetic_energy": "O 75%, P 24%", "motion": "bends PO₄ groups"}, {"frequency_cm-1": 555, "symmetry": "Ag", "relative_intensity": null, "raman_active": true, "kinetic_energy": "O 73%, P 24%", "motion": "bends PO₄ groups"}, {"frequency_cm-1": 557, "symmetry": "Au (∥ b)", "relative_intensity": 0, "raman_active": false, "kinetic_energy": "O 76%, P 22%", "motion": "bends PO₄ groups"}, {"frequency_cm-1": 565, "symmetry": "Bg", "relative_intensity": null, "raman_active": true, "kinetic_energy": "O 74%, P 24%", "motion": "bends PO₄ groups"}, {"frequency_cm-1": 565, "symmetry": "Bu (⊥ b)", "relative_intensity": 9, "raman_active": false, "kinetic_energy": "O 65%, P 33%", "motion": "bends PO₄ groups"}, {"frequency_cm-1": 567, "symmetry": "Au (∥ b)", "relative_intensity": 26, "raman_active": false, "kinetic_energy": "O 76%, P 22%", "motion": "bends PO₄ groups"}, {"frequency_cm-1": 567, "symmetry": "Ag", "relative_intensity": null, "raman_active": true, "kinetic_energy": "O 72%, P 27%", "motion": "bends PO₄ groups"}, {"frequency_cm-1": 568, "symmetry": "Bg", "relative_intensity": null, "raman_active": true, "kinetic_energy": "O 80%, P 18%", "motion": "stretches Sn–O"}, {"frequency_cm-1": 570, "symmetry": "Bu (⊥ b)", "relative_intensity": 40, "raman_active": false, "kinetic_energy": "O 88%", "motion": "stretches Sn–O"}, {"frequency_cm-1": 579, "symmetry": "Bu (⊥ b)", "relative_intensity": 0, "raman_active": false, "kinetic_energy": "O 70%, P 29%", "motion": "bends PO₄ groups"}, {"frequency_cm-1": 580, "symmetry": "Au (∥ b)", "relative_intensity": 7, "raman_active": false, "kinetic_energy": "O 70%, P 29%", "motion": "bends PO₄ groups"}, {"frequency_cm-1": 580, "symmetry": "Ag", "relative_intensity": null, "raman_active": true, "kinetic_energy": "O 72%, P 27%", "motion": "bends PO₄ groups"}, {"frequency_cm-1": 582, "symmetry": "Bg", "relative_intensity": null, "raman_active": true, "kinetic_energy": "O 71%, P 28%", "motion": "bends PO₄ groups"}, {"frequency_cm-1": 594, "symmetry": "Ag", "relative_intensity": null, "raman_active": true, "kinetic_energy": "O 74%, P 24%", "motion": "bends PO₄ groups"}, {"frequency_cm-1": 599, "symmetry": "Bg", "relative_intensity": null, "raman_active": true, "kinetic_energy": "O 76%, P 22%", "motion": "bends PO₄ groups"}, {"frequency_cm-1": 603, "symmetry": "Au (∥ b)", "relative_intensity": 0, "raman_active": false, "kinetic_energy": "O 74%, P 23%", "motion": "bends PO₄ groups"}, {"frequency_cm-1": 609, "symmetry": "Bu (⊥ b)", "relative_intensity": 2, "raman_active": false, "kinetic_energy": "O 77%, P 20%", "motion": "bends PO₄ groups"}, {"frequency_cm-1": 888, "symmetry": "Au (∥ b)", "relative_intensity": 24, "raman_active": false, "kinetic_energy": "O 72%, P 28%", "motion": "stretches P–O"}, {"frequency_cm-1": 889, "symmetry": "Ag", "relative_intensity": null, "raman_active": true, "kinetic_energy": "O 70%, P 30%", "motion": "stretches P–O"}, {"frequency_cm-1": 901, "symmetry": "Bu (⊥ b)", "relative_intensity": 52, "raman_active": false, "kinetic_energy": "O 75%, P 25%", "motion": "stretches P–O"}, {"frequency_cm-1": 905, "symmetry": "Bg", "relative_intensity": null, "raman_active": true, "kinetic_energy": "O 74%, P 26%", "motion": "stretches P–O"}, {"frequency_cm-1": 943, "symmetry": "Au (∥ b)", "relative_intensity": 4, "raman_active": false, "kinetic_energy": "O 72%, P 27%", "motion": "stretches P–O"}, {"frequency_cm-1": 943, "symmetry": "Bu (⊥ b)", "relative_intensity": 100, "raman_active": false, "kinetic_energy": "O 71%, P 29%", "motion": "stretches P–O antisymmetrically"}, {"frequency_cm-1": 945, "symmetry": "Ag", "relative_intensity": null, "raman_active": true, "kinetic_energy": "O 75%, P 25%", "motion": "stretches P–O"}, {"frequency_cm-1": 947, "symmetry": "Bg", "relative_intensity": null, "raman_active": true, "kinetic_energy": "O 71%, P 29%", "motion": "stretches P–O antisymmetrically"}, {"frequency_cm-1": 963, "symmetry": "Ag", "relative_intensity": null, "raman_active": true, "kinetic_energy": "O 84%, P 16%", "motion": "stretches P–O"}, {"frequency_cm-1": 964, "symmetry": "Au (∥ b)", "relative_intensity": 6, "raman_active": false, "kinetic_energy": "O 84%, P 15%", "motion": "stretches P–O"}, {"frequency_cm-1": 964, "symmetry": "Bg", "relative_intensity": null, "raman_active": true, "kinetic_energy": "O 82%, P 17%", "motion": "stretches P–O"}, {"frequency_cm-1": 965, "symmetry": "Bu (⊥ b)", "relative_intensity": 40, "raman_active": false, "kinetic_energy": "O 80%, P 19%", "motion": "stretches P–O"}, {"frequency_cm-1": 980, "symmetry": "Bu (⊥ b)", "relative_intensity": 82, "raman_active": false, "kinetic_energy": "O 74%, P 26%", "motion": "stretches P–O"}, {"frequency_cm-1": 987, "symmetry": "Ag", "relative_intensity": null, "raman_active": true, "kinetic_energy": "O 75%, P 25%", "motion": "stretches P–O"}, {"frequency_cm-1": 995, "symmetry": "Bg", "relative_intensity": null, "raman_active": true, "kinetic_energy": "O 77%, P 23%", "motion": "stretches P–O"}, {"frequency_cm-1": 997, "symmetry": "Au (∥ b)", "relative_intensity": 0, "raman_active": false, "kinetic_energy": "O 79%, P 21%", "motion": "stretches P–O"}, {"frequency_cm-1": 1018, "symmetry": "Au (∥ b)", "relative_intensity": 38, "raman_active": false, "kinetic_energy": "O 57%, P 43%", "motion": "stretches P–O antisymmetrically"}, {"frequency_cm-1": 1020, "symmetry": "Ag", "relative_intensity": null, "raman_active": true, "kinetic_energy": "O 57%, P 43%", "motion": "stretches P–O antisymmetrically"}, {"frequency_cm-1": 1020, "symmetry": "Bg", "relative_intensity": null, "raman_active": true, "kinetic_energy": "O 65%, P 35%", "motion": "stretches P–O antisymmetrically"}, {"frequency_cm-1": 1027, "symmetry": "Bu (⊥ b)", "relative_intensity": 76, "raman_active": false, "kinetic_energy": "O 59%, P 41%", "motion": "stretches P–O antisymmetrically"}, {"frequency_cm-1": 1030, "symmetry": "Ag", "relative_intensity": null, "raman_active": true, "kinetic_energy": "O 64%, P 36%", "motion": "stretches P–O antisymmetrically"}, {"frequency_cm-1": 1031, "symmetry": "Bu (⊥ b)", "relative_intensity": 78, "raman_active": false, "kinetic_energy": "O 68%, P 32%", "motion": "stretches P–O antisymmetrically"}, {"frequency_cm-1": 1036, "symmetry": "Bg", "relative_intensity": null, "raman_active": true, "kinetic_energy": "O 59%, P 41%", "motion": "stretches P–O antisymmetrically"}, {"frequency_cm-1": 1038, "symmetry": "Au (∥ b)", "relative_intensity": 42, "raman_active": false, "kinetic_energy": "O 61%, P 39%", "motion": "stretches P–O antisymmetrically"}, {"frequency_cm-1": 1048, "symmetry": "Bu (⊥ b)", "relative_intensity": 25, "raman_active": false, "kinetic_energy": "O 66%, P 34%", "motion": "stretches P–O antisymmetrically"}, {"frequency_cm-1": 1059, "symmetry": "Au (∥ b)", "relative_intensity": 85, "raman_active": false, "kinetic_energy": "O 61%, P 39%", "motion": "stretches P–O antisymmetrically"}, {"frequency_cm-1": 1059, "symmetry": "Ag", "relative_intensity": null, "raman_active": true, "kinetic_energy": "O 60%, P 40%", "motion": "stretches P–O antisymmetrically"}, {"frequency_cm-1": 1074, "symmetry": "Bg", "relative_intensity": null, "raman_active": true, "kinetic_energy": "O 63%, P 37%", "motion": "stretches P–O antisymmetrically"}, {"frequency_cm-1": 1076, "symmetry": "Ag", "relative_intensity": null, "raman_active": true, "kinetic_energy": "O 67%, P 33%", "motion": "stretches P–O antisymmetrically"}, {"frequency_cm-1": 1078, "symmetry": "Au (∥ b)", "relative_intensity": 28, "raman_active": false, "kinetic_energy": "O 66%, P 34%", "motion": "stretches P–O antisymmetrically"}, {"frequency_cm-1": 1121, "symmetry": "Bu (⊥ b)", "relative_intensity": 13, "raman_active": false, "kinetic_energy": "O 60%, P 40%", "motion": "stretches P–O antisymmetrically"}, {"frequency_cm-1": 1128, "symmetry": "Bg", "relative_intensity": null, "raman_active": true, "kinetic_energy": "O 61%, P 39%", "motion": "stretches P–O antisymmetrically"}]}, "ground_state": {"method": "r²SCAN", "program": "dft", "energy_above_hull_meV_per_atom": 2, "magnetic_order": "none"}, "notes_on_the_results": {"notes": ["The second strongest line, at 1059 cm⁻¹, is 85% as strong as the strongest, so a small error could make them change places.", "The Born charges, as means over directions and each element's atoms, are 2.90 for Sn, 4.04 for P and −2.19 for O. A line's dipole needn't follow from the mean Born charges, since their principal values run from 3.31 to 4.90 for P and from −4.13 to −0.77 for O."]}, "run_times": {"this_property": ["r²SCAN DFPT Γ-point phonons, permittivity and Born charges with their ground state (60 atoms, 12 k-points, further k-points of its own for the field's response): 10 min on 16 vCPUs (Intel Xeon)."]}}